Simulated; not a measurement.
{"title": "The residual resistivity of W (bcc) with Cu on sites of W, 6.0 for each 100 of all its sites", "composition, at.%": {"W": 94.0, "Cu": 6.0}, "the perfect crystal": "W (bcc), Im-3m (229)", "series": ["The residual resistivity of W (bcc) with Cu on sites of W", "The residual resistivity of W (bcc) with defects, about 6 for each 100 of all the crystal's sites", "The residual resistivity of metals with Cu on sites of the host, about 6 for each 100 of all the crystal's sites"], "method": "The Kubo–Greenwood formula, summed by our own script on the levels and velocities of plane-wave PAW DFT in VASP 6.6.1, in r²SCAN, PBEsol and LDA, all on structures that PBEsol relaxed at 400 eV on 2×2×2 k-points. Each method has one self-consistent run on each cell, on 8 other inequivalent k-points, at 400 eV, with a Gaussian smearing of 0.1 eV and the PBE PAW datasets Cu and W. The runs have no spin, and no moments were tried. A periodic cell conducts perfectly by itself, so each one's conductivity, as a mean over directions, was summed with an added scattering rate η of 0.1 to 0.5 eV (a Lorentzian's half width), and fitted to 1/(ρ + aη) + cη. The result is the cells' mean ρ, and the extrapolation is our own. The atoms are at rest, so it leaves out phonons, as well as grain boundaries, surfaces, spin–orbit coupling and localisation beyond the cell.", "structures found by": "Three supercells of different shapes each had 200 W sites. In each, 12 random W atoms were replaced by Cu. Each cell was shaken and relaxed on the learned potential PET-MAD, and PBEsol then relaxed its atoms and its cell. The disorder is frozen in, and wasn't annealed. We didn't calculate whether the crystal would hold so much, or would hold it in this form, so a real film may instead have other defects, clusters or a second phase.", "our tests": "We compared about 680 of our results with about 3 defects for each 100 sites, in PBEsol, with the dilute limit by another method and program, which they needn't match exactly. In hosts with ample carriers, about 530 defects with no spin gave a median of 0.99 times that limit, with four fifths between 0.78 and 1.22 times, and all between 0.3 and 2.5. Another 70 weak scatterers, whose limit is under 5 µΩ·cm, gave 0.8 to 2.3 times, and 34 that were run with spin 0.2 to 1.9. In semimetals and other hosts with few carriers, 46 gave 0.1 to 3.3 times. That leaves out the cases that we call unresolved and ten whose guests lay in another place, and no larger amount was compared. The functionals share these errors, so their spread is no bound on them.", "lab check": "This method narrowly passed its lab check on crystals. r²SCAN (or PBEsol, for three with moments) was off by a factor of 1.32 on average, where our limit for passing is 1.35, against the measured residual resistivities of 21 crystals with 2 to 26% of vacancies or solutes. It gave 0.6 to 1.3 times the measured value, but 3.5 times for one nitride whose perfect crystal is unstable. It put in the right order all ten pairs that differ only in amount, and whose measured values differ by over 20%. None had interstitials or exchanged atoms, and none was of NiAl, TiN, Ru, Mo, Rh or Ir.", "doubts": ["Spin–orbit coupling, which these values lack, raised the resistivity of a lone defect of their sort by 17% in our other runs."], "results": {"r²SCAN": {"the residual resistivity, in µΩ·cm": 41.4, "the same from each cell alone, µΩ·cm": [42.0, 40.2, 41.9], "the same from η of 0.2 to 0.6 eV, µΩ·cm": 45.6, "the same for the perfect crystal, which should give zero, µΩ·cm": 0.1, "states at the Fermi level, per eV and atom": 0.44, "the perfect crystal's states there": 0.4}, "PBEsol": {"the residual resistivity, in µΩ·cm": 39.3, "the same from each cell alone, µΩ·cm": [40.5, 36.6, 40.8], "the same from η of 0.2 to 0.6 eV, µΩ·cm": 43.1, "the same for the perfect crystal, which should give zero, µΩ·cm": 0.1, "states at the Fermi level, per eV and atom": 0.48, "the perfect crystal's states there": 0.44}, "LDA": {"the residual resistivity, in µΩ·cm": 38.1, "the same from each cell alone, µΩ·cm": [39.2, 32.7, 42.2], "the same from η of 0.2 to 0.6 eV, µΩ·cm": 41.7, "the same for the perfect crystal, which should give zero, µΩ·cm": 0.1, "states at the Fermi level, per eV and atom": 0.49, "the perfect crystal's states there": 0.45}}, "the methods' range, as % of their mean": 8, "the resistivity over the number of defects for each 100 of all the sites, µΩ·cm": {"r²SCAN": 6.9, "PBEsol": 6.5, "LDA": 6.4}, "each element's rough share of the states at the Fermi level within the atoms' spheres, in r²SCAN, %": {"W": 95, "Cu": 5}, "the relaxed cells, in PBEsol": {"density, g/cm³": 19.1, "the perfect crystal's density, g/cm³": 19.7, "swelling over the perfect crystal with as many sites, % by volume (unsure by 0.5 points or more)": -1.2, "the largest principal strain of any cell against the perfect crystal, at equal volumes, % (unsure by up to 2 points)": 0.1, "rms move of the atoms from their sites, Å": 0.03, "shortest and typical distance from an atom of the first element to the nearest of the second, Å": {"Cu–Cu": [2.58, 3.2], "Cu–W": [2.65, 2.69], "W–W": [2.65, 2.69]}}, "the first cell": {"vectors, Å": [[-3.125, -6.259, -12.526], [3.131, -12.527, 6.266], [-14.087, -1.564, 4.703]], "atoms, Å": [["Cu", -4.67, -17.2, -4.7], ["Cu", -7.81, -17.23, 1.58], ["Cu", -1.53, -14.06, -1.53], ["Cu", -0.03, -12.55, -0.02], ["Cu", -9.39, -9.41, 0.0], ["Cu", -9.4, -6.22, 0.0], ["Cu", -9.4, -12.52, 6.27], ["Cu", -1.56, -4.69, -1.58], ["Cu", -0.02, -9.4, 3.12], ["Cu", -4.69, -7.84, 4.69], ["Cu", -1.55, -4.71, 1.6], ["Cu", -10.95, -4.72, 4.69], ["W", -9.39, -18.79, -3.13], ["W", -7.78, -17.22, -4.69], ["W", -6.25, -15.65, -6.26], ["W", -6.26, -18.79, -3.13], ["W", -3.12, -15.65, -6.3], ["W", -1.57, -14.09, -7.82], ["W", -1.6, -17.23, -4.7], ["W", -14.08, -14.09, -4.7], ["W", -12.53, -12.54, -6.27], ["W", -14.08, -17.22, -1.56], ["W", -12.52, -15.65, -3.13], ["W", -10.95, -14.09, -4.69], ["W", -9.39, -12.52, -6.26], ["W", -7.83, -11.0, -7.83], ["W", -6.26, -9.39, -9.39], ["W", -4.7, -7.86, -10.96], ["W", -12.53, -18.79, -0.01], ["W", -10.95, -17.24, -1.56], ["W", -9.39, -15.66, -3.12], ["W", -7.82, -14.09, -4.73], ["W", -6.25, -12.53, -6.26], ["W", -4.69, -10.95, -7.86], ["W", -3.12, -9.39, -9.39], ["W", -7.82, -17.22, -1.53], ["W", -6.25, -15.65, -3.12], ["W", -4.69, -14.13, -4.69], ["W", -3.12, -12.53, -6.26], ["W", -1.56, -10.96, -7.83], ["W", -4.69, -17.22, -1.6], ["W", -3.12, -15.65, -3.13], ["W", -1.56, -14.09, -4.66], ["W", 0.01, -15.65, -3.12], ["W", -15.66, -9.39, -6.26], ["W", -14.09, -7.87, -7.83], ["W", -14.08, -10.96, -4.73], ["W", -12.52, -9.4, -6.26], ["W", -10.96, -7.83, -7.83], ["W", -14.08, -14.09, -1.55], ["W", -12.52, -12.53, -3.13], ["W", -10.95, -10.94, -4.69], ["W", -9.39, -9.39, -6.25], ["W", -7.82, -7.83, -7.83], ["W", -6.26, -6.26, -9.39], ["W", -12.52, -15.66, 0.01], ["W", -10.95, -14.09, -1.56], ["W", -9.39, -12.53, -3.12], ["W", -7.82, -10.96, -4.7], ["W", -6.26, -9.39, -6.26], ["W", -4.69, -7.82, -7.83], ["W", -3.13, -6.26, -9.4], ["W", -10.92, -17.22, 1.57], ["W", -9.39, -15.65, 0.01], ["W", -7.81, -14.09, -1.57], ["W", -6.25, -12.53, -3.12], ["W", -4.69, -10.96, -4.7], ["W", -3.13, -9.39, -6.25], ["W", -15.64, -9.39, -3.12], ["W", -6.25, -15.66, 0.01], ["W", -4.65, -14.09, -1.56], ["W", -3.12, -12.52, -3.12], ["W", -1.56, -10.96, -4.69], ["W", -3.11, -15.65, 0.01], ["W", 0.01, -12.52, -3.11], ["W", 0.01, -15.63, 0.01], ["W", -14.08, -7.83, -4.69], ["W", -12.52, -6.26, -6.26], ["W", -14.08, -10.95, -1.56], ["W", -12.51, -9.39, -3.12], ["W", -10.95, -7.79, -4.69], ["W", -9.38, -6.26, -6.25], ["W", -12.51, -12.52, 0.01], ["W", -10.96, -10.97, -1.57], ["W", -9.39, -9.4, -3.09], ["W", -7.83, -7.82, -4.69], ["W", -6.25, -6.26, -6.26], ["W", -4.69, -4.66, -7.83], ["W", -12.54, -15.66, 3.14], ["W", -10.95, -14.09, 1.58], ["W", -9.39, -12.49, 0.02], ["W", -7.82, -10.97, -1.57], ["W", -6.26, -9.39, -3.12], ["W", -4.7, -7.83, -4.69], ["W", -3.13, -6.25, -6.27], ["W", -9.4, -15.65, 3.14], ["W", -7.83, -14.13, 1.57], ["W", -6.25, -12.53, 0.01], ["W", -4.69, -10.96, -1.55], ["W", -3.13, -9.39, -3.12], ["W", -1.55, -7.82, -4.69], ["W", -6.26, -15.65, 3.14], ["W", -4.69, -14.08, 1.57], ["W", -3.1, -12.52, 0.0], ["W", -1.56, -10.96, -1.56], ["W", 0.0, -9.39, -3.11], ["W", -1.56, -14.09, 1.55], ["W", 1.56, -14.1, 1.56], ["W", -15.65, -6.26, -3.12], ["W", -14.08, -7.82, -1.55], ["W", -12.52, -6.26, -3.12], ["W", -12.47, -9.39, 0.01], ["W", -10.94, -7.82, -1.55], ["W", -9.38, -6.27, -3.08], ["W", -7.86, -4.7, -4.7], ["W", -12.53, -12.53, 3.14], ["W", -10.96, -10.96, 1.58], ["W", -7.82, -7.82, -1.54], ["W", -6.26, -6.26, -3.12], ["W", -4.7, -4.7, -4.69], ["W", -11.0, -14.09, 4.7], ["W", -9.39, -12.52, 3.18], ["W", -7.82, -10.97, 1.58], ["W", -6.29, -9.39, 0.01], ["W", -4.69, -7.83, -1.54], ["W", -3.13, -6.26, -3.13], ["W", -1.55, -4.69, -4.66], ["W", -9.39, -15.62, 6.27], ["W", -7.84, -14.09, 4.7], ["W", -6.26, -12.52, 3.14], ["W", -4.69, -10.95, 1.58], ["W", -3.13, -9.39, 0.01], ["W", -1.56, -7.79, -1.56], ["W", -4.7, -14.08, 4.7], ["W", -3.12, -12.53, 3.14], ["W", -1.57, -10.96, 1.56], ["W", -0.01, -9.43, 0.04], ["W", -1.56, -14.09, 4.69], ["W", 0.0, -12.48, 3.1], ["W", -12.49, -12.52, 6.27], ["W", -14.08, -4.69, -1.56], ["W", -14.08, -7.82, 1.57], ["W", -12.48, -6.25, 0.01], ["W", -10.96, -4.68, -1.6], ["W", -12.52, -9.39, 3.14], ["W", -10.94, -7.83, 1.56], ["W", -7.81, -4.68, -1.57], ["W", -6.26, -3.13, -3.13], ["W", -10.97, -10.94, 4.7], ["W", -9.39, -9.39, 3.1], ["W", -7.84, -7.83, 1.55], ["W", -6.3, -6.25, 0.0], ["W", -4.66, -4.7, -1.56], ["W", -3.13, -3.11, -3.13], ["W", -10.97, -14.09, 7.83], ["W", -7.83, -10.95, 4.7], ["W", -6.26, -9.38, 3.14], ["W", -4.7, -7.83, 1.6], ["W", -3.13, -6.24, 0.01], ["W", -7.83, -14.09, 7.84], ["W", -6.3, -12.53, 6.27], ["W", -4.69, -10.92, 4.7], ["W", -3.08, -9.4, 3.13], ["W", -1.57, -7.78, 1.55], ["W", 0.0, -6.27, 0.0], ["W", -3.14, -12.53, 6.27], ["W", -1.57, -10.97, 4.74], ["W", 0.0, -12.53, 6.25], ["W", 1.57, -10.98, 4.7], ["W", -14.08, -4.7, 1.57], ["W", -12.57, -6.27, 3.13], ["W", -10.97, -4.69, 1.6], ["W", -9.39, -3.17, 0.01], ["W", -12.52, -9.39, 6.27], ["W", -10.94, -7.79, 4.7], ["W", -9.4, -6.27, 3.09], ["W", -7.81, -4.69, 1.57], ["W", -6.26, -3.13, 0.0], ["W", -11.01, -10.96, 7.84], ["W", -9.4, -9.43, 6.26], ["W", -7.79, -7.83, 4.7], ["W", -6.26, -6.27, 3.13], ["W", -4.66, -4.69, 1.57], ["W", -3.11, -3.15, 0.0], ["W", -1.57, -1.61, -1.57], ["W", -9.39, -12.53, 9.37], ["W", -7.83, -10.96, 7.84], ["W", -6.26, -9.4, 6.27], ["W", -3.13, -6.27, 3.14], ["W", 0.03, -3.13, 0.0], ["W", -1.6, -7.82, 4.71], ["W", 0.0, -6.32, 3.14], ["W", -12.53, -3.13, 3.13], ["W", -12.57, -6.27, 6.27], ["W", -9.39, -3.13, 3.14], ["W", -7.82, -1.56, 1.56], ["W", -7.86, -4.7, 4.7], ["W", -6.26, -3.13, 3.14], ["W", -4.69, -1.53, 1.56], ["W", 3.13, -12.53, 6.26]]}, "run_times": ["relaxations with the learned potential PET-MAD, and not DFT, 4 runs (200 atoms): 12 to 27 s each on 4 vCPUs (AMD EPYC, Intel Xeon).", "PBEsol relaxation, in VASP, 4 runs (200 atoms): 775 to 2,813 s each on 32 vCPUs (AMD EPYC).", "r²SCAN single point with optical matrix elements, in VASP, 6 runs (200 atoms): 2,029 to 9,238 s each on 32 vCPUs (AMD EPYC, Intel Xeon).", "PBEsol single point with optical matrix elements, in VASP, 6 runs (200 atoms): 1,462 to 4,163 s each on 32 vCPUs (AMD EPYC, Intel Xeon).", "LDA single point with optical matrix elements, in VASP, 6 runs (200 atoms): 1,051 to 4,013 s each on 32 vCPUs (AMD EPYC, Intel Xeon)."]}